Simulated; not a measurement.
{"formula": "BaIrGe", "space_group": "P2_13", "property": "Bader charges", "method": {"name": "r²SCAN, with Bader's analysis of the density", "program": "our DFT code", "known_error": "In our tests on over 100 crystals, our DFT code's and VASP's mean charges of an element differed by 0.01 e in the median, and by about 0.3 e at most, in perchlorates, where our DFT code's match a calculation with all the electrons."}, "notes": ["A Bader charge is not an oxidation state: in a salt it's usually smaller, and in an alloy it also counts how the atoms share the space.", "Our own script averages the atoms' charges, and gives any maximum of the density on a bond between two like atoms of a non-metal or metalloid to those atoms.", "Electrons between the atoms, as in an electride, count as an atom's unless the density has a maximum there.", "The values leave out spin–orbit coupling."], "structure": {"cell": {"a": 6.758}, "sites": [["Ba", "4a", 0.1024, 0.1024, 0.1024], ["Ir", "4a", 0.8417, 0.8417, 0.8417], ["Ge", "4a", 0.4007, 0.4007, 0.4007]], "relaxed_in": "r²SCAN", "starting_structure": "a calculated one from the Alexandria database"}, "values": {"mean_charges_e": {"Ba": 1.27, "Ir": -1.25, "Ge": -0.02}, "mean_basin_volumes_Å3": {"Ba": 27.0, "Ir": 28.8, "Ge": 21.4}}, "ground_state": {"method": "r²SCAN", "program": "our DFT code", "energy_above_hull_meV_per_atom": 13, "magnetic_order": "none"}, "notes_on_the_results": {"notes": ["The remaining notes are on the crystal's structure and ground state.", "The crystal lies 13 meV per atom above another structure of this formula, one from OQMD in space group P4/nmm."]}, "run_times": {"this_property": ["Our DFT code, r²SCAN single point with Bader charges (12 atoms, 432 k-points): 55 s on 4 vCPUs (Intel Xeon)."]}}